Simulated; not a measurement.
{"formula": "MnPdPt2", "space_group": "P4/mmm", "property": "magnetic moments under pressure", "method": {"name": "r²SCAN, from cells of slightly less and more volume with the shape and atoms relaxed, at 0 K", "program": "dft", "known_error": "In our tests of r²SCAN on three strongly magnetic metals, the net moment's fall with pressure was within 12% of the measured one in two of them, but three times too small in YFe₂, and in 29 crystals whose d ln m/d ln V was 1 or more, another meta-GGA found no magnetic order in half, and typically differed by a factor of two in the rest."}, "notes": ["The values leave out spin–orbit coupling.", "The remaining notes are on the crystal's structure and ground state.", "r²SCAN can give a metal moments that are too large, or that the real one lacks, and can choose the wrong order."], "structure": {"cell": {"a": 3.899, "c": 3.918}, "sites": [["Mn", "1a", 0, 0, 0], ["Pd", "1c", 0.5, 0.5, 0], ["Pt", "2e", 0, 0.5, 0.5]], "relaxed_in": "r²SCAN", "starting_structure": "a calculated one from the Alexandria database"}, "values": {"log_moment_slope_with_log_volume": 0.53, "hydrostatic_bulk_modulus_GPa": 201}, "ground_state": {"method": "r²SCAN", "program": "dft", "energy_above_hull_meV_per_atom": 0, "magnetic_order": "ferromagnetic"}, "notes_on_the_results": {"notes": ["With 2% less and more volume (steps of 0.02 in ln V), and the shape and atoms relaxed, in the same magnetic order, the pressure changes by +4.25 and −3.81 GPa, which is a bulk modulus of 201 GPa. Each 1% of volume changes a by 0.31% and c by 0.39%.", "The integral of the spin density's size, which is 1.30 μB per atom, changes by −1.08% when squeezed and by +1.05% when stretched, so d ln m/d ln V is 0.53. The net moment changes by −0.060 and +0.060 μB per formula unit."]}, "run_times": {"this_property": ["r²SCAN relaxation in a fixed cell, 5 runs (4 atoms, 3,528 k-points, spin-polarised, 1 step): 9 to 15 s each on 16 vCPUs (Intel Xeon), summing to 62 s."]}}